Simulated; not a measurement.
{"formula": "SrGe3S4", "space_group": "Pm", "property": "Seebeck coefficient against doping and temperature", "of": {"carriers": "electrons"}, "method": {"name": "Boltzmann equation at a constant relaxation time, on HSE06's bands with spin–orbit coupling, as our own script fitted them to its levels and r²SCAN's", "program": "The DFT code and BoltzTraP2 26.3.1", "known_error": "In our tests on 16 doped crystals with gaps under 1 eV in r²SCAN, it missed 66 measured coefficients by 20 μV/K in the median, and nine in ten by under 70. Our checks add no k-points between the lines that a note describes, so a value can occasionally be off by several times what they show, above all where many bands cross near an edge, as in a supercell."}, "notes": ["Each mass is that of one parabolic band with as many electrons and the same conductivity or Seebeck coefficient.", "While one sign of carrier conducts, the coefficient depends on how the relaxation time changes with energy, and not on its length. The second set of values has scattering in proportion to the density of states, which in doped crystals missed measurements by more, nearly always falling short, and sometimes had the wrong sign.", "The highest power factor is sought among the dopings of 10¹⁷ to 10²¹ per cm³ that give the coefficient the carriers' own sign, and leave the Fermi level within 0.5 eV of the gap.", "Doping only moves the Fermi level in the static crystal's bands, which is crude at 10²¹ per cm³. Phonon drag and polarons are left out, and whether the crystal can be so doped or so heated isn't calculated."], "caution": "Some of these results are doubtful; see the notes after them.", "structure": {"cell": {"a": 4.3, "b": 3.817, "c": 10.921, "beta": 91.49}, "sites": [["Sr", "1a", 0, 0, 0], ["Ge", "1a", 0.1774, 0, 0.5161], ["Ge", "1b", 0.5338, 0.5, 0.7159], ["Ge", "1b", 0.7737, 0.5, 0.2359], ["S", "1a", 0.4273, 0, 0.2316], ["S", "1a", 0.9023, 0, 0.7154], ["S", "1b", 0.4946, 0.5, 0.9287], ["S", "1b", 0.8477, 0.5, 0.4481]], "relaxed_in": "r²SCAN", "starting_structure": "a calculated one from the Open Quantum Materials Database"}, "values": {"net_doping_per_cm3": [1e+18, 1e+19, 1e+20, 1e+21], "seebeck_coefficient_microvolt_per_K": {"300 K": [-421, -227, -58, null], "600 K": [-490, -292, -104, null], "900 K": [-528, -331, -140, null]}, "seebeck_coefficient_with_scattering_by_density_of_states_microvolt_per_K": {"300 K": [-384, -198, -50, null], "600 K": [-468, -272, -89, null], "900 K": [-505, -308, -116, null]}, "seebeck_coefficient_by_axis_microvolt_per_K": {"best conducting": {"300 K": [-425, -231, -61, null], "600 K": [-494, -297, -108, null], "900 K": [-532, -335, -143, null]}, "second": {"300 K": [-416, -222, -54, null], "600 K": [-484, -287, -98, null], "900 K": [-520, -324, -132, null]}, "third": {"300 K": [-406, -212, -52, null], "600 K": [-476, -280, -100, null], "900 K": [-528, -338, -167, null]}}, "conductivity_over_relaxation_time_1e18_per_ohm_m_s": {"300 K": [0.088, 0.87, 8.1, null], "600 K": [0.083, 0.83, 7.7, null], "900 K": [0.079, 0.78, 7.3, null]}, "conductivity_over_relaxation_time_by_axis_1e18_per_ohm_m_s": {"best conducting": {"300 K": [0.15, 1.5, 15, null], "600 K": [0.15, 1.5, 14, null], "900 K": [0.14, 1.4, 13, null]}, "second": {"300 K": [0.11, 1.1, 9.2, null], "600 K": [0.098, 0.97, 8.6, null], "900 K": [0.09, 0.88, 8.0, null]}, "third": {"300 K": [0.0068, 0.065, 0.49, null], "600 K": [0.0057, 0.056, 0.47, null], "900 K": [0.0053, 0.052, 0.47, null]}}, "undoped_seebeck_coefficient_microvolt_per_K": {"600 K": -477, "900 K": -309}, "undoped_seebeck_coefficient_with_scattering_by_density_of_states_microvolt_per_K": {"600 K": -892, "900 K": -616}, "undoped_seebeck_coefficient_by_axis_microvolt_per_K": {"best conducting": {"600 K": -577, "900 K": -374}, "second": {"600 K": -435, "900 K": -271}, "third": {"600 K": 352, "900 K": 229}}, "undoped_conductivity_over_relaxation_time_1e18_per_ohm_m_s": {"600 K": 6.2e-05, "900 K": 0.0049}, "undoped_conductivity_over_relaxation_time_by_axis_1e18_per_ohm_m_s": {"best conducting": {"600 K": 0.0001, "900 K": 0.0084}, "second": {"600 K": 7.5e-05, "900 K": 0.0058}, "third": {"600 K": 8.7e-06, "900 K": 0.00061}}, "undoped_carriers_of_each_sign_per_cm3": {"600 K": 540000000000000.0, "900 K": 4.5e+16}, "fermi_level_above_the_conduction_band_bottom_eV": {"300 K": [-0.06, 0.01, 0.14, null], "600 K": [-0.18, -0.05, 0.13, null], "900 K": [-0.31, -0.12, 0.11, null]}, "conductivity_mass_in_electron_masses": {"300 K": [0.32, 0.32, 0.35, null], "600 K": [0.34, 0.34, 0.36, null], "900 K": [0.36, 0.36, 0.39, null]}, "seebeck_mass_in_electron_masses": {"300 K": [0.57, 0.56, 0.42, null], "600 K": [0.49, 0.48, 0.41, null], "900 K": [0.44, 0.44, 0.4, null]}, "highest_power_factor_over_relaxation_time_1e10_W_per_m_K2_s": {"300 K": 5.1, "600 K": 10, "900 K": 15}, "doping_at_that_power_factor_per_cm3": {"300 K": 2e+19, "600 K": 4e+19, "900 K": 7e+19}, "seebeck_coefficient_at_that_power_factor_microvolt_per_K": {"300 K": -159, "600 K": -167, "900 K": -170}, "gap_of_these_bands_eV": 1.19}, "ground_state": {"method": "r²SCAN", "program": "dft", "energy_above_hull_meV_per_atom": 103, "magnetic_order": "none"}, "notes_on_the_results": {"notes": ["The bands are r²SCAN's, corrected by a fit to HSE06's own levels at 60 k-points. Near the edges the fit misses a point that is left out of it by about 3 meV, on average.", "The bands have a gap of 1.19 eV, against a gap of 0.92 eV in r²SCAN with spin–orbit coupling.", "Within 0.3 eV of their bottom, the conduction bands have minima at the zone-boundary point k = (0.5, 0, 0) (one valley). Here k is in the reciprocal axes of the conventional cell. Valleys with a barrier of under 15 meV between them count as one. Where two bands cross, the interpolation can make the crossing look like a valley.", "The sums count the calculated bands' states within 1.2 eV of the band edges, with BoltzTraP2's limit on the Fermi function's argument (fd._FD_XMAX) set to 60. For the second set, our script finds the mean squared velocity at each energy in bins of 0.005 meV, on up to eight randomly shifted k-meshes.", "BoltzTraP2 interpolated the bands from 1,247 k-points that symmetry leaves distinct, and misses further points near the edges by about 1 meV. The crystal's lattice planes lie up to 10.9 Å apart, so each k-point near a band edge was put on a line of 16 across the zone, at right angles to those planes. As a check, the sums were repeated with lines of half as many, and with a Fourier series that is smoother from one line to the next, each time with other random shifts. That changes the given tables of Seebeck coefficients and conductivities by 1% or less, with a coefficient's size taken as at least 86 μV/K and at most 500.", "The undoped values hang on the gap, and the coefficient above all on the assumption that electrons and holes have the same relaxation time. At 600 and 900 K they hold only for a perfect crystal, since a real one's defects can outnumber so few carriers. At 300 K so few carriers cross the gap that they aren't given.", "A null Seebeck coefficient at one doping is where the Fermi level would lie over 0.5 eV beyond the gap, which wasn't calculated.", "The values without an axis are for grains of all orientations side by side. In so low a symmetry the axes are the conductivity's principal ones, which are found anew at each doping and temperature. It can conduct under 5% as well along the third as it does at best, so the coefficient there is of little use, and a few carriers of the other sign can set it.", "The remaining notes are on the crystal's structure and ground state.", "At its size, the gap in r²SCAN is typically 20 to 40% too narrow, by our tests, and can be under half the real one."]}, "run_times": {"this_property": ["r²SCAN+SOC single point with band energies, 8 runs (8 atoms, 60 k-points): from 5 s (bands at 4 k-points) to 36 s (bands at 68 k-points) on 16 vCPUs, summing to 3.3 min.", "Gaussian-process model of a hybrid's correction to the bands, 3 runs: 2 to 3 s each on 4 vCPUs (AMD EPYC), summing to 7 s.", "HSE06+SOC single point with band energies, 2 runs (8 atoms, 24 k-points, light settings): 71 s (bands at 20 k-points) and 3.0 min (bands at 28 k-points) on 16 vCPUs.", "r²SCAN+SOC single point with band energies, 5 runs (8 atoms, 60 k-points): from 62 s (bands at 175 k-points) to 90 s (bands at 174 k-points) on 16 vCPUs (Intel Xeon), summing to 5.9 min.", "BoltzTraP2, band interpolation and Boltzmann transport, 3 runs (8 atoms, 12 bands): from 47 s to 80 s (both of those: 1,247 irreducible k-points) on 4 vCPUs (AMD EPYC), summing to 3.0 min.", "BoltzTraP2, band interpolation and search for valleys (8 atoms, 12 bands, 382 irreducible k-points): 18 s on 4 vCPUs (AMD EPYC).", "Together these used 3.8 vCPU-hours."]}}